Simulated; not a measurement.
{"formula": "RhPd5Pt4", "space_group": "C2/m", "property": "relaxed structure and formation energy", "method": {"name": "r²SCAN", "program": "dft", "known_error": "On alloys and other crystals with few anions or none in our tests, it missed measured formation enthalpies by 0.05 eV per atom and volumes by 1.5% on average. Its competing phases and elements may have used any of our builds. Put on one zero, their energies agreed within 0.13 meV per atom in nine of ten, but about one magnetic run in fifty ended in another state."}, "notes": ["A learned potential took the relaxation's first steps, and DFT finished it. No distortion of lower symmetry was looked for, except any that an order of spins or orbitals brings, so the crystal may be unstable against one.", "The values with spin–orbit coupling rest on a further run, with no atom moved and the spins started along c. All the others leave it out.", "The hull is built from a list of measured and predicted phases of these elements, in the same method. Most of those were relaxed by a learned potential and then loosely by DFT, which in a few left the potential's cell as it was.", "In our tests the cohesive energies of 22 transition metals missed by 0.4 eV per atom on average, and a compound carries its elements' errors in proportion.", "The states at the Fermi level are averaged over about 0.1 eV.", "A label such as Pd1 counts that element's sites, in the structure's order.", "The formation energy is relative to fcc Rh, fcc Pd (ferromagnetic in r²SCAN, unlike the real metal; the moments lower that metal by about 10 meV per Pd atom) and fcc Pt.", "Our list of phases has no other structure of this formula, so none was compared.", "The magnetic orders were compared without spin–orbit coupling, which is strong on Rh, and can change which is lowest.", "r²SCAN can give a metal moments that are too large, or that the real one lacks, and can choose the wrong order."], "structure": {"cell": {"a": 14.367, "b": 2.757, "c": 7.865, "beta": 105.55}, "sites": [["Rh", "2a", 0, 0, 0], ["Pd", "2c", 0, 0, 0.5], ["Pd", "4i", 0.1985, 0, 0.5991], ["Pd", "4i", 0.4017, 0, 0.1976], ["Pt", "4i", 0.2004, 0, 0.0995], ["Pt", "4i", 0.4002, 0, 0.704]], "relaxed_in": "r²SCAN", "before_relaxation": {"source": "a calculated one from the Alexandria database", "space_group": "C2/m", "cell": {"a": 14.5, "b": 2.783, "c": 7.891, "beta": 105.68}, "sites": [["Rh", "2a", 0, 0, 0], ["Pd", "2c", 0, 0, 0.5], ["Pd", "4i", 0.1979, 0, 0.5973], ["Pd", "4i", 0.4013, 0, 0.1976], ["Pt", "4i", 0.2013, 0, 0.1008], ["Pt", "4i", 0.4008, 0, 0.7057]]}}, "values": {"formation_energy_eV_per_atom": -0.025, "energy_above_hull_meV_per_atom": 10, "cohesive_energy_eV_per_atom": 4.89, "band_gap_eV": 0.0, "states_at_fermi_level_per_eV_per_atom": 1.36, "unenhanced_sommerfeld_coefficient_mJ_per_K2_per_mol_of_atoms": 3.2, "density_g_per_cm3": 15.66, "volume_Å3_per_atom": 15.01, "magnetic_order": "ferromagnetic", "kind_of_order_is_decided_in_this_method": true, "net_moment_μB_per_formula_unit": 4.51, "formation_energy_with_spin_orbit_eV_per_atom": -0.028, "band_gap_with_spin_orbit_eV": 0.0, "states_at_fermi_level_with_spin_orbit_per_eV_per_atom": 1.37, "dimensions_of_bonding": 3, "is_polar": false, "nearest_neighbours_Å": {"Pd–Pt": 2.74, "Rh–Pd": 2.74, "Pd–Pd": 2.75, "Pt–Pt": 2.75}, "neighbours": {"Rh": "4 Pd at 2.74 Å, 6 Pt (4 at 2.75 and 2 at 2.77 Å) and 2 Rh at 2.76 Å [cuboctahedron]", "Pd1": "8 Pd (2 at 2.75, 2 at 2.76 and 4 at 2.78 Å) and 4 Pt at 2.79 Å [cuboctahedron]", "Pd2": "7 Pd (1 at 2.75, 2 at 2.76 and 4 at 2.79 Å) and 5 Pt at 2.79 Å [cuboctahedron]", "Pd3": "2 Rh at 2.74 Å, 4 Pt (1 at 2.74, 2 at 2.77 and 1 at 2.79 Å) and 6 Pd (2 at 2.76, 2 at 2.78 and 2 at 2.79 Å) [cuboctahedron]", "Pt1": "6 Pt (4 at 2.75 and 2 at 2.76 Å), 5 Pd (2 at 2.77 and 3 at 2.79 Å) and 1 Rh at 2.77 Å [cuboctahedron]", "Pt2": "6 Pd (1 at 2.74 and 5 at 2.79 Å), 4 Pt (2 at 2.75 and 2 at 2.76 Å) and 2 Rh at 2.75 Å [cuboctahedron]"}, "lowest_mixture_of_other_formulas": [{"formula": "Pd5Pt3", "space_group": "R-3m", "share_of_atoms": 0.533, "formation_energy_eV_per_atom": -0.035, "structure_is_from": "Alexandria"}, {"formula": "PdPt", "space_group": "R-3m", "share_of_atoms": 0.333, "formation_energy_eV_per_atom": -0.04, "structure_is_from": "the Materials Project"}, {"formula": "Rh3Pt", "space_group": "I4/mmm", "share_of_atoms": 0.133, "formation_energy_eV_per_atom": -0.023, "structure_is_from": "the Materials Project"}], "energy_above_that_mixture_meV_per_atom": 10}, "run_times": {"relaxation_and_ground_state": ["The learned potential PET-MAD, first guess at the structure, which DFT may not use (10 atoms): 10 s on 4 vCPUs (AMD EPYC).", "r²SCAN single point, 2 runs (10 atoms): 16 s (60 k-points, spin-polarised) and 24 s (375 k-points, light settings) on 4 vCPUs (AMD EPYC).", "r²SCAN single point, 21 runs (spin-polarised): from 14 s (10 atoms, 360 k-points, light settings) to 2.7 min (20 atoms, 200 k-points, light settings) on 16 vCPUs (AMD EPYC), summing to 15 min.", "r²SCAN relaxation, 4 runs (spin-polarised): from 22 s (10 atoms, 240 k-points, 5 steps) to 77 s (20 atoms, 324 k-points, 4 steps) on 16 vCPUs (AMD EPYC), summing to 3.1 min.", "r²SCAN single point, 2 runs (20 atoms, 200 k-points, spin-polarised, light settings): 2.6 to 4.2 min each on 16 vCPUs (AMD EPYC).", "r²SCAN single point with band energies (10 atoms, 648 k-points, bands at 377 k-points, spin-polarised): 51 s on 16 vCPUs (AMD EPYC).", "r²SCAN single point with density of states (10 atoms, 144 k-points, 1,152-point k-mesh for the density of states, spin-polarised): 24 s on 16 vCPUs (AMD EPYC).", "r²SCAN+SOC single point with density of states (10 atoms, 144 k-points, 1,152-point k-mesh for the density of states): 79 s on 16 vCPUs (AMD EPYC).", "Together these used 7.3 vCPU-hours."]}}